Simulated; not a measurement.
{"series": "Mn in conducting carbides, on a non-metal's site", "what_changes": "the host", "about": "These values are gathered from the members' own records, and the series may have further members that aren't given here. A pair of members is compared in the methods that have both. The methods disagree on it if two put it in opposite orders, each by more than any stated margin, and it's otherwise too close to tell if one is within that margin. Signs are counted likewise. A percentage is null where the mean size is within the margin. Agreement between methods doesn't show that they're right.", "quantities": [{"quantity": "the solution energy from the guest's element, with the replaced atom going to its own pure element, in eV", "methods_and_checks": [{"for": ["TiC (C site)", "Ti₃SiC₂ (C site)", "Ti₃SiC₂ (Si site)", "V₂AlC (C site)", "ZrC (C site)", "NbC (C site)", "Mo₂C (C site)", "hexagonal MoC (C site)", "HfC (C site)", "TaC (C site)", "Ta₂AlC (C site)", "WC (C site)", "W₂C (C site)"], "about": "Calculated in the DFT code at 0 K, at r²SCAN's structures, which began from a learned potential's search. The other methods are single points. These solution energies haven't been checked against measurements."}, {"for": ["VC (C site)"], "about": "The other methods are single points. These solution energies haven't been checked against measurements."}], "members": [{"member": "TiC (C site)", "r²SCAN": 5.48, "PBEsol": 5.15, "RPBE": 4.99, "optB86b-vdW": 5.2}, {"member": "Ti₃SiC₂ (C site)", "r²SCAN": 5.76, "PBEsol": 5.1, "RPBE": 5.03, "optB86b-vdW": 5.18}, {"member": "Ti₃SiC₂ (Si site)", "r²SCAN": 1.19, "PBEsol": 2.01, "RPBE": 1.4, "optB86b-vdW": 1.73}, {"member": "VC (C site)"}, {"member": "V₂AlC (C site)", "r²SCAN": 5.45, "PBEsol": 4.89, "RPBE": 4.71, "optB86b-vdW": 4.77}, {"member": "ZrC (C site)", "r²SCAN": 5.76, "PBEsol": 5.94, "RPBE": 5.57, "optB86b-vdW": 5.88}, {"member": "NbC (C site)", "note": "Its own record lists a doubt.", "r²SCAN": 4.84, "PBEsol": 4.29, "RPBE": 4.34, "optB86b-vdW": 4.24}, {"member": "Mo₂C (C site)", "r²SCAN": 4.68, "PBEsol": 4.45, "RPBE": 4.29, "optB86b-vdW": 4.24}, {"member": "hexagonal MoC (C site)", "r²SCAN": 4.82, "PBEsol": 4.43, "RPBE": 4.33, "optB86b-vdW": 4.35}, {"member": "HfC (C site)", "r²SCAN": 6.58, "PBEsol": 6.45, "RPBE": 6.23, "optB86b-vdW": 6.46}, {"member": "TaC (C site)", "r²SCAN": 5.44, "PBEsol": 4.86, "RPBE": 4.93, "optB86b-vdW": 4.78}, {"member": "Ta₂AlC (C site)", "r²SCAN": 6.24, "PBEsol": 5.75, "RPBE": 5.61, "optB86b-vdW": 5.63}, {"member": "WC (C site)", "r²SCAN": 5.68, "PBEsol": 5.27, "RPBE": 5.18, "optB86b-vdW": 5.2}, {"member": "W₂C (C site)", "r²SCAN": 3.9, "PBEsol": 3.67, "RPBE": 3.53, "optB86b-vdW": 3.46}]}, {"quantity": "the migration barrier of the guest and a vacancy as a pair, along the easiest direction, in eV", "methods_and_checks": [{"for": ["TiC (C site)", "Ti₃SiC₂ (Si site)", "ZrC (C site)", "NbC (C site)", "hexagonal MoC (C site)", "HfC (C site)", "TaC (C site)", "WC (C site)"], "about": "Calculated in the DFT code at 0 K, at r²SCAN's structures, which began from a learned potential's search. The other methods are single points. In compounds, activation energies were on average 51% off the measured ones, and 9 of 10 were too high. That misses our mark for the values."}, {"for": ["VC (C site)"], "about": "The other methods are single points. In compounds, activation energies were on average 51% off the measured ones, and 9 of 10 were too high. That misses our mark for the values."}], "members": [{"member": "TiC (C site)", "note": "Its own record lists a doubt.", "r²SCAN": 1.88, "PBEsol": 1.39, "RPBE": 1.37, "optB86b-vdW": 1.54}, {"member": "Ti₃SiC₂ (Si site)", "r²SCAN": 0.75, "PBEsol": 0.87, "RPBE": 0.77, "optB86b-vdW": 0.79}, {"member": "VC (C site)"}, {"member": "ZrC (C site)", "note": "Its own record lists a doubt.", "r²SCAN": 2.42, "PBEsol": 2.04, "RPBE": 1.99, "optB86b-vdW": 2.18}, {"member": "NbC (C site)", "note": "Its own record lists a doubt.", "r²SCAN": 2.09, "PBEsol": 2.13, "RPBE": 2.02, "optB86b-vdW": 2.01}, {"member": "hexagonal MoC (C site)", "r²SCAN": 2.65, "PBEsol": 2.42, "RPBE": 2.32, "optB86b-vdW": 2.43}, {"member": "HfC (C site)", "r²SCAN": 2.75, "PBEsol": 2.38, "RPBE": 2.3, "optB86b-vdW": 2.49}, {"member": "TaC (C site)", "r²SCAN": 2.09, "PBEsol": 2.06, "RPBE": 1.87, "optB86b-vdW": 2.08}, {"member": "WC (C site)", "r²SCAN": 3.58, "PBEsol": 3.23, "RPBE": 3.17, "optB86b-vdW": 3.24}]}, {"quantity": "the activation energy at a fixed concentration of vacancies, in eV", "methods_and_checks": [{"for": ["TiC (C site)", "Ti₃SiC₂ (Si site)", "ZrC (C site)", "NbC (C site)", "hexagonal MoC (C site)", "HfC (C site)", "TaC (C site)", "WC (C site)"], "about": "Calculated in the DFT code at 0 K, at r²SCAN's structures, which began from a learned potential's search. The other methods are single points. In compounds, activation energies were on average 51% off the measured ones, and 9 of 10 were too high. That misses our mark for the values."}, {"for": ["VC (C site)"], "about": "The other methods are single points. In compounds, activation energies were on average 51% off the measured ones, and 9 of 10 were too high. That misses our mark for the values."}], "members": [{"member": "TiC (C site)", "note": "Its own record lists a doubt.", "r²SCAN": 1.78, "PBEsol": 1.22, "RPBE": 1.2, "optB86b-vdW": 1.34}, {"member": "Ti₃SiC₂ (Si site)", "r²SCAN": 0.79, "PBEsol": 0.87, "RPBE": 0.78, "optB86b-vdW": 0.82}, {"member": "VC (C site)"}, {"member": "ZrC (C site)", "note": "Its own record lists a doubt.", "r²SCAN": 2.18, "PBEsol": 1.5, "RPBE": 1.64, "optB86b-vdW": 1.75}, {"member": "NbC (C site)", "note": "Its own record lists a doubt.", "r²SCAN": 1.88, "PBEsol": 1.89, "RPBE": 1.66, "optB86b-vdW": 1.91}, {"member": "hexagonal MoC (C site)", "r²SCAN": 2.39, "PBEsol": 2.14, "RPBE": 2.06, "optB86b-vdW": 2.15}, {"member": "HfC (C site)", "r²SCAN": 2.54, "PBEsol": 2.09, "RPBE": 2.05, "optB86b-vdW": 2.21}, {"member": "TaC (C site)", "r²SCAN": 1.99, "PBEsol": 2.0, "RPBE": 1.77, "optB86b-vdW": 2.0}, {"member": "WC (C site)", "r²SCAN": 3.33, "PBEsol": 2.9, "RPBE": 2.89, "optB86b-vdW": 2.91}]}, {"quantity": "the binding energy of the lowest pair of the guest and a vacancy, positive where they attract, in eV", "methods_and_checks": [{"for": ["TiC (C site)", "Ti₃SiC₂ (Si site)", "ZrC (C site)", "NbC (C site)", "hexagonal MoC (C site)", "HfC (C site)", "TaC (C site)", "WC (C site)"], "about": "Calculated in the DFT code at 0 K, at r²SCAN's structures, which began from a learned potential's search. The other methods are single points. In compounds, activation energies were on average 51% off the measured ones, and 9 of 10 were too high. That misses our mark for the values."}, {"for": ["VC (C site)"], "about": "The other methods are single points. In compounds, activation energies were on average 51% off the measured ones, and 9 of 10 were too high. That misses our mark for the values."}], "members": [{"member": "TiC (C site)", "note": "Its own record lists a doubt.", "r²SCAN": 0.1, "PBEsol": 0.17, "RPBE": 0.17, "optB86b-vdW": 0.2}, {"member": "Ti₃SiC₂ (Si site)", "r²SCAN": -0.04, "PBEsol": 0.01, "RPBE": -0.02, "optB86b-vdW": -0.03}, {"member": "VC (C site)"}, {"member": "ZrC (C site)", "note": "Its own record lists a doubt.", "r²SCAN": 0.24, "PBEsol": 0.55, "RPBE": 0.34, "optB86b-vdW": 0.42}, {"member": "NbC (C site)", "note": "Its own record lists a doubt.", "r²SCAN": 0.21, "PBEsol": 0.24, "RPBE": 0.36, "optB86b-vdW": 0.1}, {"member": "hexagonal MoC (C site)", "r²SCAN": 0.25, "PBEsol": 0.28, "RPBE": 0.26, "optB86b-vdW": 0.29}, {"member": "HfC (C site)", "r²SCAN": 0.22, "PBEsol": 0.29, "RPBE": 0.25, "optB86b-vdW": 0.28}, {"member": "TaC (C site)", "r²SCAN": 0.1, "PBEsol": 0.06, "RPBE": 0.1, "optB86b-vdW": 0.08}, {"member": "WC (C site)", "r²SCAN": 0.26, "PBEsol": 0.33, "RPBE": 0.28, "optB86b-vdW": 0.33}]}]}